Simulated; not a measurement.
{"formula": "ErVO4", "space_group": "I4_1/amd", "property": "relaxed structure and ground state", "method": {"name": "PBE+U (U = 2.4 eV on V)", "program": "our DFT code", "in_general": "The crystal is relaxed with density functional theory in our DFT code, a plane-wave PAW code, using PBE+U, with spin. That is PBE, a GGA functional, with Dudarev's U of 2.4 eV on V, 2.8 eV on Cr, 3.9 eV on Mn, 3.5 eV on Fe, 3.32 eV on Co, 6.2 eV on Ni, 4.38 eV on Mo and 6.2 eV on W. DFT starts from a learned potential's guess (PET-MAD or PET-OMat) where that lies near the starting structure, and from the starting structure too where the guess goes far. A few collinear magnetic orders are tried wherever a moment survives, and the relaxation keeps the starting symmetry unless such an order, or an order of the orbitals, lowers it. All this is at 0 K, for perfectly ordered crystals, without zero-point energy, spin–orbit coupling or long-range dispersion forces. Each U acts on the metal's d orbitals, made orthogonal to its neighbours' orbitals. The values are those that Wang et al. use (2021, Sci. Rep. 11, 15496), but we refitted V's, Cr's and Fe's to measured enthalpies, since theirs act on other orbitals and are too strong on these. With a U the d electrons can settle in several states. So where a magnetic ion's electrons have a choice of orbitals, or a magnet has little or no gap, our DFT code searches for the lowest state within the cell. Where its orbitals have less symmetry than the crystal, the atoms are free to follow.", "caveats": ["Holding 4f in the core leaves false steps in formation energy. Beyond La's own error against measurement, our sesquioxides in plain PBE are bound too weakly by 0.5 eV for each Pr, 0.3 for Nd and 0.2 for Sm or Lu, while Gd to Tm lie within 0.1.", "The steps are smaller in halides and alloys. The energy above competing phases mostly cancels these steps. A frozen 4f shell overstates the lanthanides' contraction. In our r²SCAN tests against measured cells, insulators' volumes were typically 2% too large with Pr or Nd and 1 to 2% too small with Dy to Tm, against 0.5% too large with Y, La or Lu.", "The reference energies of O₂, F₂, Cl₂ and each metal with a U, and most values of U, were fitted to measured formation enthalpies, which may have included this crystal's.", "Our PAW files hold the 4f electrons of Er in the core, as those of a trivalent ion, so its 4f moments and levels are left out unless a method treats that shell by name."]}, "notes": ["Er is calculated as trivalent, with its 4f electrons held in the core, so their moment and levels are left out. Its PAW file is pslibrary's, regenerated by Quantum ESPRESSO 7.5's atomic code with an added f projector that was set by agreement with VASP."], "values": {"volume_Å3_per_atom": 13.32, "density_g_per_cm3": 5.86, "formation_energy_eV_per_atom": -3.2, "band_gap_eV": 2.96, "least_direct_gap_eV": 2.96, "magnetic_order_without_4f_moments": "none"}, "structure": {"origin_choice": 2, "cell": {"a": 7.133, "c": 6.282}, "sites": [["Er", "4a", 0, 0.75, 0.125], ["V", "4b", 0, 0.25, 0.375], ["O", "16h", 0, 0.0649, 0.1994]], "relaxed_in": "PBE+U (U = 2.4 eV on V)", "starting_structure": "a measured one from the Crystallography Open Database", "before_relaxation": {"space_group": "I4_1/amd", "origin_choice": 2, "cell": {"a": 7.098, "c": 6.272}, "sites": [["Er", "4a", 0, 0.75, 0.125], ["V", "4b", 0, 0.25, 0.375], ["O", "16h", 0, 0.063, 0.2]]}}, "measured": ["Measured at an unlisted temperature: a = 7.098 Å and c = 6.272 Å (Baglio and Sovers, Journal of Solid State Chemistry 3, 458, 1971; COD 1527109). The relaxed volume is 1.1% larger. In the measured cell, the relaxed fractional coordinates put every atom within 0.02 Å of its measured place."], "notes_on_the_results": {"notes": ["Relaxed ErVO₄: space group I4_1/amd, 12 atoms in the primitive cell, 13.32 Å³ per atom, 5.86 g/cm³", "Neighbours: Er has 8 O (4 at 2.29 and 4 at 2.43 Å). V has 4 O at 1.72 Å [VO₄ tetrahedron, angles 100 to 114°]. O has 1 V at 1.72 Å and 2 Er at 2.29 and 2.43 Å. The shortest Er–V distance is 3.14 Å, Er–Er 3.90 Å and V–V 3.90 Å.", "Formation energy: −3.200 eV per atom, from hcp Er (space group P6_3/mmc), V's fitted energy and O₂'s fitted energy.", "Holding 4f in the core leaves false steps in formation energy. Beyond La's own error against measurement, our sesquioxides in plain PBE are bound too weakly by 0.5 eV for each Pr, 0.3 for Nd and 0.2 for Sm or Lu, while Gd to Tm lie within 0.1. The steps are smaller in halides and alloys. The energy above competing phases mostly cancels these steps. A frozen 4f shell overstates the lanthanides' contraction. In our r²SCAN tests against measured cells, insulators' volumes were typically 2% too large with Pr or Nd and 1 to 2% too small with Dy to Tm, against 0.5% too large with Y, La or Lu.", "Magnetism: no moments survive from a start with parallel spins. Er's 4f moment is left out, since its 4f electrons are held in the core.", "Occupations of the d shells' natural orbitals, out of 1 for each spin, with U = 2.4 eV on V: V, 0.36 × 2, 0.34, 0.30, 0.28 in both spins.", "Band gap (PBE+U): 2.96 eV, direct, at Γ."]}, "run_times": {"this_calculation": ["The learned potential PET-OMat, first guess at the structure, which DFT may not use (12 atoms): 9 s on 4 vCPUs (AMD EPYC).", "Our DFT code, PBE+U single point, 2 runs (12 atoms): 4 s (4×4×4 k-mesh, spin-polarised) and 4 s (256 k-points) on 4 vCPUs (AMD EPYC).", "Our DFT code, PBE+U relaxation (12 atoms, 4×4×4 k-mesh, 7 steps): 11 s on 4 vCPUs (AMD EPYC).", "Our DFT code, PBE+U single point with band energies, 3 runs (12 atoms, 256 k-points): from 4 s (bands at 9 k-points) to 7 s (bands at 60 k-points) on 4 vCPUs (AMD EPYC), summing to 16 s.", "Together these used 2.9 vCPU-minutes."]}}